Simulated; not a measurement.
{"formula": "ScHf3Ti2", "space_group": "P-62m", "property": "electric field gradients and quadrupole couplings", "method": {"name": "r²SCAN", "program": "dft", "known_error": "In our tests on 74 crystals, none a known magnet or with a U, 83 quadrupole couplings lay typically 10% from the measured ones, but small ones can be far off, and in four salts with nearly degenerate d orbitals Fe's Mössbauer splittings were mostly 1.6 to 3 times too large."}, "notes": ["The gradients are for atoms at rest. Vzz is the tensor's principal value of largest size. A coupling is the size of eQVzz/h, for the isotope's tabulated quadrupole moment Q (Stone, IAEA, INDC(NDS)-0833, 2021).", "Spin–orbit coupling is left out, which can move the gradients at and beside Hf. In our tests it moved some heavy elements' by next to nothing, and Bi's in Bi₂Se₃ by over half.", "The gradients are those of the magnetic state, whose order, uneven filling of the orbitals or slight distortion can give a site a gradient or an asymmetry that the structure's symmetry forbids. Where it makes a site's atoms differ, the largest is given. An NQR line leaves out the hyperfine field of that order, which would split it."], "caution": "Some of these results are doubtful; see the notes after them.", "structure": {"cell": {"a": 5.455, "c": 4.914}, "sites": [["Sc", "1a", 0, 0, 0], ["Hf", "3g", 0.348, 0, 0.5], ["Ti", "2c", "1/3", "2/3", 0]], "relaxed_in": "r²SCAN", "starting_structure": "a calculated one from the Open Quantum Materials Database"}, "values": {"sites": {"Sc": {"Vzz_1e21_V_per_m2": 2.64, "asymmetry": 0.0, "Vzz_axis": "along c", "isotope": "45Sc", "quadrupole_coupling_size_MHz": 14.0, "highest_NQR_line_MHz": 3.01}, "Hf": {"Vzz_1e21_V_per_m2": 11.9, "asymmetry": 0.51, "isotope": "177Hf", "quadrupole_coupling_size_MHz": 974, "highest_NQR_line_MHz": 203}, "Ti": {"Vzz_1e21_V_per_m2": 0.29, "asymmetry": 0.0, "isotope": "49Ti", "quadrupole_coupling_size_MHz": 1.73, "highest_NQR_line_MHz": 0.37}}}, "ground_state": {"method": "r²SCAN", "program": "dft", "energy_above_hull_meV_per_atom": 49, "magnetic_order": "antiferromagnetic"}, "notes_on_the_results": {"notes": ["At Hf and Ti, a coarser mesh of k-points may change the gradient by up to a quarter, or by 0.04 × 10²¹ V/m² where it is small.", "The remaining notes are on the crystal's structure and ground state.", "DFT often gives a metal weak moments that the real one lacks, so this one's may not be real."]}, "run_times": {"this_property": ["r²SCAN single point with electric field gradients, 2 runs (6 atoms, spin-polarised): 99 s (1,872 k-points) and 2.9 min (3,825 k-points) on 16 vCPUs (AMD EPYC)."]}}